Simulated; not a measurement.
{"formula": "Ce4O4Se3", "space_group": "C2/m", "property": "phonon spectrum", "method": {"name": "harmonic phonons by finite displacements in r²SCAN", "program": "The DFT code for the forces and phonopy 4.13 for the interpolation, with our own scripts for the force constants and sums", "known_error": "Our tests against measurement had no spectrum whose electrons changed their state."}, "notes": ["Wavevectors q are in the reciprocal axes of the conventional cell.", "The remaining notes are on the crystal's structure and ground state.", "A real form can lie above another if it is made at high pressure or temperature. DFT can also misrank two forms, as r²SCAN puts rutile above anatase, and hcp Co above bcc.", "r²SCAN leaves the 4f electron of trivalent Ce at the Fermi level, which can make an insulator a metal. A partly filled 4f shell has several states in r²SCAN, and a calculation can end in one that is up to 0.1 eV per atom above the lowest.", "Without a U, r²SCAN can turn an insulating oxide or halide with moments into a metal.", "r²SCAN can give a metal moments that are too large, or that the real one lacks, and can choose the wrong order."], "caution": "Some of these results are doubtful; see the notes after them.", "structure": {"cell": {"a": 12.915, "b": 4.02, "c": 8.519, "beta": 92.91}, "sites": [["Ce", "4i", 0.3333, 0, 0.8736], ["Ce", "4i", 0.3454, 0, 0.3915], ["O", "4i", 0.2466, 0, 0.6213], ["O", "4i", 0.2673, 0, 0.1298], ["Se", "2a", 0, 0, 0], ["Se", "4i", 0.0257, 0, 0.3282]], "relaxed_in": "r²SCAN", "starting_structure": "a measured one from the Crystallography Open Database"}, "values": {"has_imaginary_modes": null, "highest_frequency_cm-1": null, "mean_frequency_cm-1": null, "zero_point_energy_meV_per_atom": null, "vibrational_entropy_J_per_K_mol_atoms": null, "isochoric_heat_capacity_J_per_K_mol_atoms": null}, "ground_state": {"method": "r²SCAN", "program": "dft", "energy_above_hull_meV_per_atom": 57, "magnetic_order": "ferromagnetic", "kind_of_order_is_decided_in_this_method": false}, "notes_on_the_results": {"notes": ["The spectrum isn't settled, since shifts of the atoms by about 0.003 Å changed the energy or the moments by more than harmonic forces allow.", "So the following numbers, which the forces give all the same, don't count as values. They may be far off, and show neither that the crystal is stable nor that it would distort. They were found by frozen waves at 6 distinct wavevectors, interpolated by phonopy from a superlattice that is at least 8 Å across. The lowest mode is 18 cm⁻¹ at q = (0, 0, 1/2).", "At Γ the optical modes are at 32, 75, 80, 85, 87, 104, 108, 111, 114, 118, 119, 133, 133, 138, 149, 176, 180, 190, 271, 273, 296, 303, 315, 326, 344, 361, 386, 393, 399 and 406 cm⁻¹. The whole spectrum's top is 452 cm⁻¹.", "On the zone's boundary, where a wave doubles the cell, the lowest mode at each point is 18 cm⁻¹ at q = (0, 0, 1/2), 27 cm⁻¹ at q = (1/2, 1/2, 0), 33 cm⁻¹ at q = (1, 0, 0), 47 cm⁻¹ at q = (1, 0, 1/2) and 52 cm⁻¹ at q = (1/2, 1/2, 1/2). The softest has 60% of its kinetic energy on Ce and 33% on Se. Se moves furthest.", "With every imaginary mode taken as a real one of the same size, the sums over the zone give a mean frequency of 198 cm⁻¹, a zero-point energy of 36.9 meV per atom, and at 298 K an entropy of 32.3 and a heat capacity of 22.7 J/(K·mol of atoms). The lowest gap in the spectrum runs from 206 to 256 cm⁻¹.", "The remaining notes are on the crystal's structure and ground state.", "The crystal's relaxation began in space group Amm2 with 11 atoms in the primitive cell, and didn't keep that symmetry.", "The crystal lies 57 meV per atom above another structure of this formula, one built by analogy in space group Pbam.", "The magnetic order is undecided, since the lowest states are too close to rank with confidence."]}, "run_times": {"this_property": ["r²SCAN single point, 28 runs (spin-polarised): from 10 min (11 atoms, 336 k-points) to 40 min (22 atoms, 168 k-points) on 16 vCPUs, summing to 10 h.", "r²SCAN single point, 69 runs (22 atoms, 168 k-points, spin-polarised): 29 min to 2.0 h each on 32 vCPUs, summing to 86 h.", "r²SCAN single point, with its SCF unconverged, 139 runs (spin-polarised): from 11 min (11 atoms, 336 k-points) to 56 min (22 atoms, 168 k-points) on 16 vCPUs, summing to 75 h.", "phonopy, phonon spectrum and thermal properties from given force constants (11 atoms): 1 s on 4 vCPUs (AMD EPYC).", "Together these used 4126 vCPU-hours."]}}